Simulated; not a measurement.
{"formula": "HfN", "space_group": "Fm-3m", "property": "the elastic constants, and the bulk, shear and Young's moduli", "method": {"name": "small strains, starting from the crystal as relaxed in revPBE+D3", "program": "our DFT code", "run_in": "revPBE+D3", "as_run": ["Our DFT code strained the relaxed crystal, in revPBE+D3."], "in_general": "The cell is strained slightly along each independent direction, its atoms are relaxed, and the elastic constants are read from the stresses, in the ground state's own method and magnetic order. The moduli are Hill's means for a dense polycrystal at 0 K. They say how a perfect crystal gives at first, and nothing of when it yields or breaks. Our DFT code, VASP or ABINIT gives the forces and stresses, and our own scripts fit the constants to them. Outside our DFT code they also relax the atoms, and they correct VASP's stress for its cutoff."}, "notes": ["Our DFT code strained the relaxed crystal, in revPBE+D3."], "values": {"bulk_modulus_in_GPa": 279, "shear_modulus_in_GPa": 164, "Young's_modulus_in_GPa": 411}, "structure": {"cell": {"a": 4.508}, "sites": [["Hf", "4a", 0, 0, 0], ["N", "4b", 0.5, 0.5, 0.5]], "relaxed_in": "revPBE+D3", "starting_structure": "a measured one from the Crystallography Open Database"}, "notes_on_the_results": {"notes": ["Elastic constants in GPa (atoms relaxed under strains of about 2%): C₁₁ = 630, C₁₂ = 103, C₄₄ = 118.", "A polycrystal, by Hill's mean: bulk modulus 279 GPa, shear modulus 164 GPa, Young's modulus 411 GPa, Poisson's ratio 0.25."]}, "run_times": {"this_calculation": ["Our DFT code, revPBE+D3 relaxation in a fixed cell for the elastic constants, 2 runs (2 atoms, 26×26×26 k-mesh, 1 step): 5 to 12 s each on 16 vCPUs (Intel Xeon)."]}}